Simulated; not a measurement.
{"formula": "LaMg3Ni8", "space_group": "R3m", "property": "magnetic ground state among collinear orders", "method": {"name": "r²SCAN", "program": "dft", "known_error": "On metals of V to Ni other than oxides and halides in our tests, it told rightly whether a magnet has a net moment or is an antiferromagnet in 82 of 96, made strong magnets' net moments 14% too large on average, and gave moments to 13 of 22 that have no magnetic order. Its competing phases and elements may have used any of our builds. Put on one zero, their energies agreed within 0.13 meV per atom in nine of ten, but about one magnetic run in fifty ended in another state."}, "notes": ["The moments are spins alone, and a site's is that within a sphere whose radius is about 0.4 of its atom's shortest bond.", "A label such as Ni1 counts that element's sites, in the structure's order.", "Moments that are too large can reverse the polarisation's sign, as they do in iron.", "In our tests r²SCAN made most magnetic metals' net moments too large, a few by over half. A weak moment can be several times too large, and even a large one may not be real."], "caution": "Some of these results are doubtful; see the notes after them.", "values": {"magnetic_order": "ferromagnetic", "kind_of_order_is_decided_in_this_method": false, "net_moment_μB_per_formula_unit": 1.7, "magnetisation_T": 0.12, "site_moments_μB": {"La": -0.05, "Ni1": 0.17, "Ni2": 0.35, "Ni3": 0.27, "Ni4": 0.27}, "spin_polarisation_at_fermi_level_percent": -42, "list_of_orders": [{"order": "parallel spins", "energy_meV_per_magnetic_atom": 0}, {"order": "no moments", "energy_meV_per_magnetic_atom": 3.6}]}, "structure": {"cell": {"a": 4.862, "c": 24.281}, "sites": [["La", "3a", 0, 0, 0], ["Mg", "3a", 0, 0, 0.129], ["Mg", "3a", 0, 0, 0.4958], ["Mg", "3a", 0, 0, 0.612], ["Ni", "3a", 0, 0, 0.3103], ["Ni", "3a", 0, 0, 0.8119], ["Ni", "9b", 0.1657, 0.8343, 0.3988], ["Ni", "9b", 0.1693, 0.8307, 0.8917]], "relaxed_in": "r²SCAN", "starting_structure": "a calculated one from the Alexandria database"}, "ground_state": {"method": "r²SCAN", "program": "dft", "energy_above_hull_meV_per_atom": 16}, "notes_on_the_results": {"notes": ["By their coarse meshes of k-points, the list's energies can be several meV off.", "The polarisation is averaged over about 0.1 eV, and is negative since it favours the minority spin.", "The magnetic order is undecided, since the lowest states are too close to rank with confidence. One of them has no moments, and the values are for another. DFT often gives a metal weak moments that the real one lacks, so this one's may not be real.", "This is the lowest state found from seven collinear starts. The list's distances and energies, per magnetic atom, are from rougher runs with fewer k-points, on the structure relaxed from parallel spins. With the full k-points, and relaxed only where that promised a gain, the best other state lies 1.7 meV per magnetic atom higher. The atoms that count as magnetic here are 7/8 of the Ni."]}}